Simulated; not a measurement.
{"compound": "Y(hmds)(C10H9)2", "formula": "C26H36NSi2Y", "g_per_mol": 507.7, "ligands_with_charges_guessed_from_their_bond_lengths": {"hmds": "C[Si](C)(C)[N-][Si](C)(C)C, bound by 1 N in the start", "C10H9": "Cc1cc2cccc[c-]2c1, bound by 5 C in the start"}, "crystal": "This packing is hypothetical. The start is the measured structure of Gd(hmds)(C10H9)2 (at 90 K, Tardif and Kaita, 2008, doi:10.1039/b801707g; COD 7003965), with its Gd replaced by Y. A real crystal of the compound, if there is one, may pack or join in another way, which would probably make it less volatile. As it's used here, it's in P2_1/c and is made of molecules, with 4 C26H36NSi2Y in a primitive cell.", "method": "Plane-wave PAW DFT in VASP 6.6.1, at 520 eV, without spin–orbit coupling. rev-vdW-DF2 relaxed the crystal, with its cell and in its starting symmetry unless a mode at Γ proved clearly unstable, and the free molecule. r²SCAN-D4, r²SCAN+rVV10 and, in all but the dearest crystals, PBE0-D4 are single points on those structures. The compound is taken to stay this crystal and to evaporate whole: melting, other crystal forms, the loss of a ligand and decomposition weren't calculated, so a value doesn't show that it can be sublimed. Each molecule is in a cube that keeps it over 9 Å from its images, with a dipole correction. The crystal's k-mesh is 2×1×1 for its energies, in a primitive cell of 10.9×15.0×15.3 Å, and repeats over at least 10.5 Å for its relaxation. PBE0's exact exchange is cut off at 7 Å in both phases. No larger or smaller molecule was tried in the vapour. Its vibrations weren't calculated, so it has no vapour pressure, and the crystal's stability is untested.", "known_errors": ["In a check against measurements, rev-vdW-DF2 met our marks for enthalpies and temperatures, but missed our mark for changes between like compounds. They're mostly halides, carbonyls, cyclopentadienyls and β-diketonates, with no amide or alkoxide. Some vibrations, single points and gases' shapes were redone after its first scores.", "On 69 measured crystals the enthalpy's mean error was 13% in rev-vdW-DF2, 13% in r²SCAN-D4, 19% in r²SCAN+rVV10 and 11% in PBE0-D4, with biases of +8%, +3%, +17% and +3%. Part of that is the measurements', as two of one compound differ by 13% on average, in the 39 that have several. In rev-vdW-DF2 the change between 92 like pairs was off by 14 kJ/mol (81% of its mean size), with the right sign in 40 of the 53 changes of 10 kJ/mol or more.", "On 29, the kelvins at which a measured pressure is reached were off by 8%, 12%, 8% and 12%, in that order of methods, and the pressures by a mean 1.0, 1.6, 1.0 and 1.7 powers of ten. For the 16 metal-organics, hypothetical packings included, log10 of the calculated pressure over the measured one averaged +1.2, +1.9, +0.1 and +2.4, and 9 M(acac)3's entropies of sublimation were 12 to 20% too high, which r²SCAN+rVV10's high enthalpies offset.", "Hypothetical packings were off by 24% in 25 enthalpies and 15% in 6 temperatures, in rev-vdW-DF2. The worst temperature, ZrBr4's, was off by -44%.", "A second DFT program, our DFT code, repeated 44 early crystals' static energies on the same structures. It differed by a mean 1.5% in r²SCAN+rVV10, but was always lower in rev-vdW-DF2: by 4 to 7% for compounds with carbon, and by up to 18% for halides.", "In small crystals, 680 eV (six tested) or finer grids (five) moved the static energies by 0.6% at most. Another 3 Å on the least vacuum and the mesh's least repeat (eleven) moved them by up to 0.3%, or 2% in SbI3. A larger cell for the vibrations moved six crystals' entropies by up to 1.6%, and their lowest optical modes by up to 7%, but in 39 whose first cell had forces of over 0.04 eV/Å it moved the entropy by up to 6%, and in 17 of those a low mode by 10 to 58%. ", "For a random 30 early molecules of over 35 atoms, a longer search of the gas's shapes, from another seed, gained at most 0.6 kJ/mol (0.3% of the static energy). "], "spin": {"net_unpaired_electrons": "0", "about": "No other spin of the crystal's own molecule was calculated."}, "sublimation": [{"change": "Y(hmds)(C10H9)2, crystal → Y(hmds)(C10H9)2, gas", "static_energy_kJ_per_mol": {"rev-vdW-DF2": 148.7, "r²SCAN-D4": 131.2, "r²SCAN+rVV10": 151.5, "PBE0-D4": 128.3, "range": "23.2 kJ/mol, 17% of their mean size"}, "enthalpy_at_298_K_kJ_per_mol_guessed_as_2RT_less": {"rev-vdW-DF2": 143.7, "r²SCAN-D4": 126.2, "r²SCAN+rVV10": 146.6, "PBE0-D4": 123.3, "range": "23.3 kJ/mol, 17% of their mean size"}}], "parts_of_the_first_static_energy_kJ_per_mol": {"parting_the_rigid_molecules_in_rev-vdW-DF2": 153.7, "their_relaxing_in_the_gas_in_rev-vdW-DF2": -5.0, "the_D4_term_of_r²SCAN-D4": 96.9, "the_D4_term_of_PBE0-D4": 153.5}, "in_rev-vdW-DF2": {"mean_bonds_Å": {"relaxed_crystal": {"Y–N": 2.213, "Y–C": 2.678}, "gas": {"Y–N": 2.217, "Y–C": 2.679}}, "crystal": {"density_g_per_cm3": 1.35, "short_contacts_between_molecules_Å": {"H···H": 2.04, "C···H": 2.8, "C···C": 3.42}, "space_group": "P2_1/c", "hall_symbol": "-P 2ybc", "cell_Å_and_degrees": [10.906, 15.322, 18.26, 90.0, 125.051, 90.0], "fractional_sites": "Y 0.0633 0.7892 0.6768; Si 0.3161 0.6179 0.7038; Si 0.3302 0.8086 0.6636; N 0.2467 0.7230 0.6801; C 0.4334 0.8986 0.9144; C 0.3287 0.9667 0.8912; C 0.6426 0.9119 0.5890; C 0.7117 0.9767 0.5691; C 0.3889 0.8122 0.8963; C 0.1779 0.9491 0.8489; C 0.6677 0.8240 0.5850; C 0.8034 0.9545 0.5422; C 0.8835 0.6629 0.7671; C 0.9348 0.6607 0.4699; C 0.4823 0.6040 0.8239; C 0.3810 0.5813 0.6323; C 0.1684 0.5384 0.6850; C 0.5379 0.8201 0.7512; C 0.2955 0.8082 0.5502; C 0.1547 0.7110 0.8283; C 0.9837 0.8218 0.7882; C 0.8079 0.7154 0.5461; C 0.9031 0.8210 0.5018; C 0.2359 0.7914 0.8547; C 0.1280 0.8612 0.8296; C 0.7615 0.7987 0.5585; C 0.8257 0.8651 0.5333; C 0.0020 0.7297 0.7914; C 0.8853 0.7298 0.5056; C 0.2415 0.9136 0.6720; H 0.5510 0.9154 0.9462; H 0.3690 0.0340 0.9065; H 0.5686 0.9324 0.6081; H 0.6877 0.0452 0.5722; H 0.4708 0.7605 0.9146; H 0.0979 0.0015 0.8318; H 0.6129 0.7747 0.6003; H 0.8520 0.0054 0.5240; H 0.8480 0.6678 0.8128; H 0.9255 0.5962 0.7728; H 0.7818 0.6716 0.6988; H 0.8789 0.6699 0.3975; H 0.9056 0.5951 0.4798; H 0.0564 0.6631 0.5015; H 0.5768 0.6466 0.8406; H 0.5231 0.5360 0.8360; H 0.4553 0.6184 0.8724; H 0.2918 0.5846 0.5600; H 0.4206 0.5131 0.6486; H 0.4758 0.6211 0.6448; H 0.1371 0.5498 0.7318; H 0.0659 0.5415 0.6163; H 0.2114 0.4710 0.6962; H 0.5645 0.8230 0.8192; H 0.5813 0.8800 0.7399; H 0.5995 0.7643 0.7486; H 0.3480 0.7511 0.5420; H 0.3410 0.8670 0.5390; H 0.1750 0.8047 0.4960; H 0.2029 0.6460 0.8404; H 0.8792 0.8562 0.7627; H 0.7744 0.6516 0.5555; H 0.9574 0.8522 0.4738; H 0.1197 0.9241 0.6212; H 0.2925 0.9681 0.6586; H 0.2698 0.9269 0.7396"}, "gas": {"Y(hmds)(C10H9)2": {"search": "The learned potential OrbMol-v2 relaxed 32 shaken starts, with any groups turned, and no other isomer tried. DFT relaxed the shape that it has in the crystal's start, and the potential's lowest. They ended within 0.3 kJ/mol.", "ligand_atoms_at_bonding_distance": "Y has 10 C and 1 N", "dipole_D": 1.13, "structure_Å": "Y 0.175 -0.357 0.036; Si -1.821 1.845 -2.001; Si -2.012 1.567 1.039; N -1.400 1.109 -0.498; C 2.074 3.001 1.893; C 2.634 1.947 2.661; C 2.330 -4.022 0.981; C 1.752 -3.669 2.224; C 1.761 2.829 0.556; C 2.890 0.709 2.099; C 1.699 -3.716 -0.214; C 0.509 -3.059 2.287; C 2.556 -1.039 -2.704; C -2.949 -1.881 -1.303; C -1.015 3.540 -2.231; C -3.686 2.110 -2.166; C -1.276 0.753 -3.443; C -1.989 3.417 1.391; C -3.745 0.931 1.423; C 1.874 1.098 -1.398; C 2.804 -0.609 -0.152; C -0.458 -2.628 -1.218; C -1.496 -2.261 0.808; C 2.037 1.585 -0.063; C 2.616 0.507 0.722; C 0.445 -3.066 -0.190; C -0.191 -2.792 1.085; C 2.392 -0.224 -1.455; C -1.674 -2.230 -0.597; C -0.827 0.787 2.341; H 1.885 3.965 2.373; H 2.865 2.121 3.715; H 3.292 -4.539 0.968; H 2.285 -3.906 3.147; H 1.328 3.647 -0.025; H 3.326 -0.098 2.695; H 2.157 -3.994 -1.166; H 0.050 -2.836 3.255; H 3.529 -0.818 -3.176; H 1.776 -0.814 -3.448; H 2.535 -2.118 -2.494; H -3.740 -2.598 -1.031; H -2.824 -1.920 -2.394; H -3.302 -0.874 -1.033; H -1.321 4.239 -1.436; H -1.313 3.983 -3.197; H 0.084 3.482 -2.217; H -4.244 1.165 -2.072; H -3.930 2.546 -3.149; H -4.069 2.803 -1.398; H -0.198 0.525 -3.407; H -1.821 -0.204 -3.459; H -1.470 1.261 -4.402; H -0.983 3.839 1.251; H -2.306 3.622 2.427; H -2.681 3.954 0.722; H -4.484 1.378 0.738; H -4.045 1.192 2.451; H -3.817 -0.162 1.316; H 1.511 1.673 -2.248; H 3.243 -1.566 0.122; H -0.312 -2.748 -2.292; H -2.261 -2.029 1.548; H -0.761 -0.320 2.384; H -1.253 1.044 3.326; H 0.187 1.225 2.347"}}}, "run_times": ["r²SCAN single point on a molecule, to choose its spin, in VASP (66 atoms): 96 s on 16 vCPUs (AMD EPYC).", "rev-vdW-DF2 relaxation of a crystal and its cell in VASP (264 atoms): 1,965 s on 32 vCPUs (AMD EPYC).", "single points on a crystal, up to r²SCAN+rVV10, in VASP (264 atoms): 911 s on 32 vCPUs (AMD EPYC).", "single points on a crystal, up to PBE0, in VASP (264 atoms): 2,695 s on 32 vCPUs (AMD EPYC).", "rev-vdW-DF2 single point on a molecule in its crystal's shape, in VASP (66 atoms): 159 s on 16 vCPUs (Intel Xeon).", "a search of a molecule's shapes, with the learned potential OrbMol-v2 (66 atoms): 295 s on 8 vCPUs (Intel Xeon).", "rev-vdW-DF2 relaxation of a molecule in VASP, 2 runs (66 atoms): 1,414 to 2,664 s each on 16 vCPUs (AMD EPYC, Intel Xeon).", "single points on a molecule, up to r²SCAN+rVV10, in VASP (66 atoms): 455 s on 16 vCPUs (Intel Xeon).", "single points on a molecule, up to PBE0, in VASP (66 atoms): 310 s on 16 vCPUs (AMD EPYC)."]}